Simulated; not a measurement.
{"formula": "SrPtSb", "space_group": "P-6m2", "property": "surface energy and work function", "of": {"face": "(0 0 0 1)", "terminations": ["PtSb, with Sr at 2.26 Å beneath it as cut", "Sr, with PtSb at 2.26 Å beneath it as cut"]}, "method": {"name": "r²SCAN+rVV10 on a slab", "program": "dft", "known_error": "In our r²SCAN tests, work functions were 0.2 eV too low on average and up to 0.7 (37 faces of 16 crystals), and five elements' mean surface energies within 21% of measurement; compounds' are untested."}, "notes": ["The surface stress is rough: in our test on one face of a metal, it went from 0.8 to 1.9 N/m with the mesh and the thickness.", "The cut breaks 17.0 Sr–Pt (3.45 Å) and 17.0 Sr–Sb (3.45 Å) bonds per nm², for the two new faces together.", "The slab's two sides differ, so its energy and stress are their means, and any pair of numbers is in the order of the terminations.", "The slab is bare and stoichiometric. A learned potential (PET-OMat) chose its cut and starting positions, from which r²SCAN+rVV10 relaxed it, with its middle held. A reconstruction may have been missed, and no other thickness was tried.", "The values leave out spin–orbit coupling.", "The remaining notes are on the crystal's structure and ground state.", "A real form can lie above another if it is made at high pressure or temperature. DFT can also misrank two forms, as r²SCAN puts rutile above anatase, and hcp Co above bcc."], "caution": "Some of these results are doubtful; see the notes after them.", "structure": {"cell": {"a": 4.514, "c": 4.512}, "sites": [["Sr", "1a", 0, 0, 0], ["Pt", "1d", "1/3", "2/3", 0.5], ["Sb", "1f", "2/3", "1/3", 0.5]], "relaxed_in": "r²SCAN+rVV10", "starting_structure": "a calculated one from the Materials Project", "slab": {"atoms": 9, "thickness_A": 13.5, "surface_cell": {"a": 4.51, "b": 4.51, "gamma": 120.0}}}, "values": {"mean_surface_energy_J_per_m2": 1.19, "work_function_eV": [5.13, 2.94], "mean_tensile_surface_stress_averaged_over_directions_N_per_m": 0.3, "outer_atoms_move_out_from_slab_middle_A": [{"Pt": -0.14, "Sb": 0.12}, {"Sr": -0.27}]}, "ground_state": {"method": "r²SCAN+rVV10", "program": "dft", "energy_above_hull_meV_per_atom": 6, "magnetic_order": "none"}, "notes_on_the_results": {"notes": ["The final run, on a finer mesh than the relaxation's, leaves forces of up to 0.18 eV/Å, so the moves are rough.", "Another cut of this face gives 1.09 J/m².", "The remaining notes are on the crystal's structure and ground state.", "The crystal lies 6 meV per atom above another structure of this formula, one from Alexandria in space group I4_1md."]}, "run_times": {"this_property": ["The learned potential PET-OMat, first guess at the structure, which DFT may not use (3 atoms): 14 s on 4 vCPUs (Intel Xeon).", "The learned potential PET-OMat, screening and relaxations of candidate slabs, 3 runs (at most 112 atoms): from 22 s (1 face) to 1.8 min (12 faces) on 16 vCPUs (Intel Xeon), summing to 2.7 min.", "r²SCAN+rVV10 relaxation in a fixed cell, 5 runs (cell with vacuum): from 15 s (9 atoms, 64 k-points, 5 steps) to 55 s (18 atoms, 40 k-points, 6 steps) on 16 vCPUs (AMD EPYC), summing to 3.4 min.", "r²SCAN+rVV10 single point, 5 runs: from 20 s (6 atoms, 1,260 k-points) to 52 s (24 atoms, 72 k-points, cell with vacuum) on 16 vCPUs (AMD EPYC), summing to 3.4 min.", "r²SCAN+rVV10 single point, 4 runs: from 12 s (3 atoms, 2,160 k-points) to 78 s (3 atoms, 3,168 k-points) on 4 vCPUs (AMD EPYC), summing to 2.9 min.", "Together these used 2.7 vCPU-hours.", "These runs were for 5 cuts of its faces together."]}}